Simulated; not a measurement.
{"what": "the O 1s, Pt 4f and Hf 4f XPS lines at a defect", "defect": "H in place of O", "place": "1.9 Å from the electrode's outer plane at interface 1", "stack": "amorphous HfO₂ between Pt(111) electrodes", "series": ["XPS lines: H in place of O at the interface, for amorphous HfO₂ between electrodes, by the electrode"], "model": "The clean cell has 213 atoms and an area of 101 Å², with sides of 10.0 and 10.0 Å. It repeats the electrode and the oxide with no vacuum, so it's a shorted capacitor with two interfaces, whose outer planes of metal are 19.1 Å apart. The electrode is 5 atomic planes of fcc Pt(111). It has r²SCAN's lattice. The oxide has its exact formula, with no further oxygen for the electrode. So thin a glass lies partly in layers along the electrodes. The learned potential PET-MAD melted the oxide and cooled it over 19 ps to its bulk's density, with springs that kept the electrode whole and the layers from mixing. r²SCAN took the lowest of 3 such stacks, tried 28 local disturbances on it (none of the last round lowered it by over 0.06 eV), and relaxed its atoms and period. It is one model, and a real interface has many structures. A barrier comes from a straight line through the oxide's inner potentials, extended towards the metal, though in a glass they can bend. ", "method": "XPS binding energies by ΔSCF in VASP 6.6.1, with plane waves to 420 eV and PAW potentials, in the meta-GGA r²SCAN, the meta-GGA LAK and the GGA PBEsol, each self-consistent. A binding energy is the total energy with one core electron taken from one atom, less the ground state's, with the atoms held. The valence electrons relax about the hole. The hole is spherical and has no spin, and the other core electrons are frozen, so there are no multiplets, spin–orbit splittings, satellites or widths. The structures were relaxed beforehand in our DFT code's r²SCAN. The runs have the one k-point (¼, ¼, 0), 0.2 eV of Gaussian smearing and no spin. The electron goes to the Fermi level, so the cell stays neutral. The hole's periodic images are removed by this study's own model of a Gaussian charge between grounded plates, with the oxide's calculated optical permittivity. The metal's electrons screen the hole, partly on its own atom, whose gain is counted in the bands within about 1 eV of the Fermi level. Holes are made only in the metal and within about 5.5 Å of it, since in so small a cell a further one and its images can pull the oxide's conduction band down to the Fermi level. The defect has the lowest form that a search found near its site, from starts that were built by rule or proposed by learned potentials. It's named as it was built, and its bonds show what it became. Only a few of the added and near atoms have a hole. Most near ones were picked for a bond to an added atom or for the largest change of their potential in our DFT code, so they aren't typical. The Fermi level sets its charge. Its own images are removed by that model too, with the static permittivity and a charge that is fitted to the far atoms' levels. The PAW files are H, Hf_sv_GW, O and Pt_sv_GW. Where mixing didn't settle, a run went on by direct minimisation, and any error from FEXCP is that first try's.", "known_errors": "Against measurements, this study's HSE06 values (r²SCAN's at metals) were off on average by 0.32 eV (28.4%) in 55 shifts of atoms at interfaces or defects (with the right sign in 50 of the 51 of 0.3 eV or more), 0.33 eV (12.1%) in 16 shifts between layers (with the right sign in 16 of the 16 of 0.3 eV or more) and 0.42 eV (42% of a typical shift of 1 eV) in 38 lines counted from another element's or from a metal's Fermi level. Our marks are 25% with nine right signs in ten for each of the first two groups, and 0.5 eV for the third. By those, the first misses. Without GeO₂'s values, whose miss led us to change Ge's PAW file, the first group was 0.29 eV (26.6%) off, and the first misses. 49 more measured values have no calculated one. A measured peak's assignment to a bonding is itself often inferred, and some were measured on another shell, as Ga's and Ge's 3d. Of the shifts in the first two groups, O's 12 were 0.50 eV (32.1%) off. As a test of the frozen core, HSE06's shifts between gas molecules were set against all-electron ΔSCF in PySCF: O 1s was, on average over 15 shifts, 0.02 eV (1%) off; Pt 4f was, in one shift, 0.19 eV (4%) too large; Hf 4f was, on average over 3 shifts, 0.29 eV (21%) too large. The oxide's binding energies include this model's interface dipole, and are probably too high: against 18 measurements, such stacks' barriers for electrons in our DFT code's HSE06 were 0.8 eV off on average (25%) with oxidised interfaces and 1.3 eV (42%) with stoichiometric ones, mostly too low. In r²SCAN, in two stacks on Ru, a 4 × 4 mesh of k-points lowered the metal's line by 0.12 to 0.13 eV, which can be most of a metal atom's shift, and six of the oxide's by up to 0.06 eV (6% of a shift of 1 eV). In four stacks, twice the area moved eight of the oxide's lines by −0.07 to +0.12 eV. It raised most those whose hole draws part of an electron into the oxide, as happens where the barrier is low. ", "notes": ["With the defect, H214 lies 2.2 Å from the site of O115, on which it was put; 10 bonds beyond the defect's own atoms have formed or broken, so the changes include a rearrangement of the stack."], "conventions": "A shift is positive where the binding energy is higher, and counts from a layer's mean line in the clean stack: O 1s and Hf 4f from that of the amorphous HfO₂ and Pt 4f from that of the electrode. A mean line is that of the layer's regular inner atoms, with their mean initial state and the mean screening of up to three of them. In the oxide they are those 3 to 5.5 Å from the metal, which screens them more than it would a thick film, and so unevenly that this zero is uncertain by a few tenths of an eV. A shift's initial-state part is that of the core's Kohn–Sham level in the ground state, and its final-state part is the rest, which comes from how the hole is screened. Each binding energy is calculated as a difference from the same line in a gas, and put on an absolute scale by the measured O 1s at 539.9 eV in H₂O (as given in Huang, J. Chem. Theory Comput., 20, 7990, 2024). A shift uses no measured value. Bader charges are our DFT code's, in r²SCAN, without the hole. Atoms keep their numbers in the clean stack. A depth counts from the plane that divides two layers, which an interface's own atoms can lie on either side of. Added atoms follow the last. A change is an atom's binding energy with the defect, less its own in the clean stack. Places in Å count from the defect's centre, with z across the layers.", "mean_lines_of_the_clean_stack": [{"line": "Pt 4f", "layer": "electrode", "inner_atoms": 15, "of_which_a_hole_counts_in_the_mean": 1, "shift_eV": "the zero", "standard_deviation_of_their_initial_state_shifts_in_PBEsol_eV": 0.03}, {"line": "Hf 4f", "layer": "amorphous HfO₂", "inner_atoms": 11, "of_which_a_hole_counts_in_the_mean": 3, "shift_eV": "the zero", "Hf 4f binding energy from the Fermi level, less that of gaseous HfF₄ from the vacuum, eV": {"r²SCAN": -9.29, "LAK": -9.13, "PBEsol": -9.24}, "standard_deviation_of_their_initial_state_shifts_in_PBEsol_eV": 0.17, "part of the line that is screening by the other layers, in the continuum model, eV": -0.25}, {"line": "O 1s", "layer": "amorphous HfO₂", "inner_atoms": 30, "of_which_a_hole_counts_in_the_mean": 3, "shift_eV": "the zero", "O 1s binding energy from the Fermi level, eV": {"r²SCAN": 529.63, "LAK": 529.6, "PBEsol": 529.84}, "standard_deviation_of_their_initial_state_shifts_in_PBEsol_eV": 0.24, "part of the line that is screening by the other layers, in the continuum model, eV": -0.29}], "the_same_atoms_in_the_clean_stack": [{"atom": "O127", "place": "2.9 Å into the amorphous HfO₂ from the electrode's outer plane at interface 1", "bonds_angstrom": {"Hf168": 1.997, "Hf79": 2.131, "Hf204": 2.137}, "bond_angles_degrees": [104, 109, 143], "bader_charge": -1.3, "O 1s shift, eV": {"r²SCAN": -0.3, "LAK": -0.31, "PBEsol": -0.29}, "parts_of_PBEsol's_shift_eV": {"initial_state": 0.04, "final_state": -0.33}, "O 1s binding energy from the Fermi level, eV": {"r²SCAN": 529.33, "LAK": 529.29, "PBEsol": 529.55}, "its_gain_of_electrons_with_the_hole_in_r²SCAN": -0.01}, {"atom": "Pt62", "place": "in the electrode's outer plane at interface 1", "bonds_angstrom": {"O115": 2.076, "Pt60": 2.711, "Pt63": 2.742, "Pt66": 2.788, "Pt49": 2.796, "Pt48": 2.827, "Pt61": 2.831, "Pt74": 2.832, "Pt73": 2.891, "Pt65": 2.986}, "bader_charge": 0.13, "Pt 4f shift, eV": {"r²SCAN": 0.21, "LAK": 0.25, "PBEsol": 0.14}, "parts_of_PBEsol's_shift_eV": {"initial_state": 0.01, "final_state": 0.13}}, {"atom": "Hf154", "place": "2.9 Å into the amorphous HfO₂ from the electrode's outer plane at interface 1", "bonds_angstrom": {"O115": 2.039, "O128": 2.041, "O86": 2.066, "O76": 2.084, "O113": 2.127, "O77": 2.164}, "bader_charge": 2.65, "Hf 4f shift, eV": {"r²SCAN": -0.62, "LAK": -0.62, "PBEsol": -0.61}, "parts_of_PBEsol's_shift_eV": {"initial_state": -0.4, "final_state": -0.21}, "Hf 4f binding energy from the Fermi level, less that of gaseous HfF₄ from the vacuum, eV": {"r²SCAN": -9.9, "LAK": -9.74, "PBEsol": -9.85}, "its_gain_of_electrons_with_the_hole_in_r²SCAN": 0.11}], "with_the_defect": [{"place": "1.9 Å into the amorphous HfO₂ from the electrode's outer plane at interface 1", "new_bonds_angstrom": {"O78–Hf200": 2.46, "O113–Hf168": 2.11, "O127–H214": 0.99, "Hf179–O192": 2.54, "O202–Hf205": 2.27}, "broken_bonds_angstrom": {"Pt65–O159": 3.06, "Pt66–Hf168": 3.77, "Pt73–O86": 2.76, "O101–Hf200": 3.31, "Hf132–O202": 3.26, "Hf168–O213": 2.95}, "atoms_with_a_hole": [{"atom": "O127", "which": "bonded to the added H", "place": "2.8 Å into the amorphous HfO₂ from the electrode's outer plane at interface 1", "bonds_angstrom": {"H214": 0.988, "Hf168": 2.23, "Hf204": 2.318, "Hf79": 2.661}, "bader_charge": -1.31, "O 1s shift, eV": {"r²SCAN": 0.97, "LAK": 1.09, "PBEsol": 0.81}, "parts_of_PBEsol's_shift_eV": {"initial_state": 0.83, "final_state": -0.02}, "O 1s binding energy from the Fermi level, eV": {"r²SCAN": 530.6, "LAK": 530.69, "PBEsol": 530.65}, "its_gain_of_electrons_with_the_hole_in_r²SCAN": -0.01, "change_eV": {"r²SCAN": 1.27, "LAK": 1.4, "PBEsol": 1.1}, "parts_of_PBEsol's_change_eV": {"initial_state": 0.79, "final_state": 0.31}}, {"atom": "Pt62", "which": "2.9 Å from the defect's centre", "place": "0.3 Å outside the electrode's outer plane at interface 1", "bonds_angstrom": {"Pt63": 2.77, "Pt73": 2.798, "Pt61": 2.801, "Pt65": 2.803, "Pt74": 2.805, "Pt66": 2.825, "Hf168": 2.878, "Pt60": 2.94, "Pt49": 3.021, "Pt48": 3.06, "Hf154": 3.152}, "bader_charge": -0.44, "Pt 4f shift, eV": {"r²SCAN": 0.0, "LAK": 0.07, "PBEsol": -0.09}, "parts_of_PBEsol's_shift_eV": {"initial_state": -0.45, "final_state": 0.36}, "change_eV": {"r²SCAN": -0.21, "LAK": -0.18, "PBEsol": -0.23}, "parts_of_PBEsol's_change_eV": {"initial_state": -0.45, "final_state": 0.22}}, {"atom": "Hf154", "which": "4.2 Å from the defect's centre", "place": "2.7 Å into the amorphous HfO₂ from the electrode's outer plane at interface 1", "bonds_angstrom": {"O128": 2.03, "O86": 2.045, "O76": 2.07, "O113": 2.112, "O77": 2.119, "Pt73": 2.95, "Pt62": 3.152}, "bader_charge": 2.55, "Hf 4f shift, eV": {"r²SCAN": -0.36, "LAK": -0.38, "PBEsol": -0.33}, "parts_of_PBEsol's_shift_eV": {"initial_state": 0.03, "final_state": -0.36}, "Hf 4f binding energy from the Fermi level, less that of gaseous HfF₄ from the vacuum, eV": {"r²SCAN": -9.64, "LAK": -9.5, "PBEsol": -9.57}, "its_gain_of_electrons_with_the_hole_in_r²SCAN": 0.12, "change_eV": {"r²SCAN": 0.26, "LAK": 0.24, "PBEsol": 0.27}, "parts_of_PBEsol's_change_eV": {"initial_state": 0.43, "final_state": -0.16}}], "near_atoms_angstrom": {"H214": [0.0, 0.0, 0.0], "O127": [0.04, -0.4, 0.9], "Pt66": [0.57, -0.33, -2.04], "O161": [2.06, 1.19, 1.06], "Hf204": [0.28, 1.59, 2.06], "Hf168": [-1.11, -2.3, 0.7], "O174": [-1.35, 2.23, 0.88], "Pt62": [-2.15, -0.98, -1.63], "Pt63": [-1.34, 1.65, -1.96], "Hf79": [2.65, -0.87, 1.01], "Pt67": [1.33, 2.32, -2.0], "O213": [1.76, -2.66, 1.3], "O142": [-0.66, -2.1, 2.69], "Pt65": [-0.2, -2.96, -2.01], "O144": [-0.82, 0.46, 3.49], "Pt70": [3.25, 0.32, -1.71], "Pt69": [2.45, -2.29, -1.93], "Hf154": [-4.11, -0.46, 0.78]}, "PBEsol's initial-state changes of the near atoms' lines, with no hole, eV": {"O127 1s": 0.79, "Pt66 4f": 0.12, "O161 1s": 0.17, "Hf204 4f": 0.05, "Hf168 4f": 0.42, "O174 1s": 0.04, "Pt62 4f": -0.45, "Pt63 4f": 0.0, "Hf79 4f": 0.15, "Pt67 4f": -0.05, "O213 1s": -0.22, "O142 1s": -0.26, "Pt65 4f": -0.42, "O144 1s": 0.02, "Pt70 4f": -0.01, "Pt69 4f": 0.05}}], "agreement_of_the_functionals_on_the_changes": {"margin": 0.1, "all methods": {"on_each_atom's_sign": {"agree": 3, "disagree": 0}, "on_each_pair's_order": {"agree": 3, "disagree": 0}}, "LAK against r²SCAN": {"on_each_atom's_sign": {"agree": 3, "disagree": 0}, "on_each_pair's_order": {"agree": 3, "disagree": 0}, "mean_difference": 0.0467, "mean_absolute_difference_as_percent_of_the_mean_size": 10.3, "mean_absolute_difference_in_changes_between_atoms_as_percent_of_their_mean_size": 10.1}, "PBEsol against r²SCAN": {"on_each_atom's_sign": {"agree": 3, "disagree": 0}, "on_each_pair's_order": {"agree": 3, "disagree": 0}, "mean_difference": -0.06, "mean_absolute_difference_as_percent_of_the_mean_size": 11.5, "mean_absolute_difference_in_changes_between_atoms_as_percent_of_their_mean_size": 12.2}}, "median minutes for one hole on 32 CPUs, with each functional starting from the last one's orbitals": {"PBEsol": 20.7, "r²SCAN": 18.5, "LAK": 20.9}, "run_times": ["single points of the ground state in VASP, in PBEsol, then r²SCAN, then LAK, 2 runs (213 atoms): 4,267 to 6,409 s each on 32 vCPUs (AMD EPYC, Intel Xeon).", "single points with a core hole in VASP, in PBEsol, then r²SCAN, then LAK, 13 runs (213 atoms): 2,325 to 6,240 s each on 32 vCPUs (AMD EPYC, Intel Xeon)."]}